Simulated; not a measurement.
{"formula": "As2P", "space_group": "Cm", "property": "refractive index and optical absorption", "method": {"name": "r²SCAN+rVV10 by independent particles, moved to HSE06's gap, without excitons, local fields, phonons or spin–orbit coupling", "program": "dft", "known_error": "In our tests on 54 crystals with direct gaps over 1.2 eV, it missed the refractive index measured below the gap by 3% on average, while Abbe numbers were about a quarter too high, and absorption near the edge was often only half the measured."}, "notes": ["Local fields would lower the index and the absorption most for light polarised perpendicular to its layers. In our tests on four layered semiconductors, that index less the one within the layers was 0.2 to 0.6 too high, so a large birefringence may be half the real one, and a small one many times too small or of the wrong sign.", "Coordinates of k are in the reciprocal axes of the conventional cell."], "caution": "The crystal's structure or ground state is in some doubt; see the notes after the results.", "values": {"refractive_index_at_long_wavelengths": 3.54, "electronic_permittivity": 12.5, "refractive_index_at_589_nm": 4.05, "refractive_index_at_589_nm_by_polarisation": {"at 18° from c": 3.74, "at 50° from a": 4.16, "along b": 4.26}, "birefringence_at_long_wavelengths": 0.407, "birefringence_at_589_nm": 0.511, "abbe_number": null, "onset_of_direct_absorption_at_1_per_μm_eV": 1.09, "onset_above_band_gap_eV": 0.41, "onset_of_direct_absorption_at_10_per_μm_eV": 2.07, "direct_absorption_at_589_nm_per_μm": 10, "efficiency_of_an_ideal_solar_cell_0.5_μm_thick_by_direct_absorption_percent": 17.2}, "structure": {"cell": {"a": 11.093, "b": 3.514, "c": 8.303, "beta": 121.57}, "sites": [["As", "2a", 0, 0, 0], ["As", "2a", 0.1767, 0, 0.646], ["As", "2a", 0.3685, 0, 0.5766], ["As", "2a", 0.7871, 0, 0.3364], ["P", "2a", 0.5405, 0, 0.2168], ["P", "2a", 0.7522, 0, 0.869]], "relaxed_in": "r²SCAN+rVV10", "starting_structure": "a calculated one from the Alexandria database"}, "ground_state": {"method": "r²SCAN+rVV10", "program": "dft", "energy_above_hull_meV_per_atom": 41, "magnetic_order": "none"}, "notes_on_the_results": {"notes": ["Every transition is moved up by 0.33 eV, which makes the least direct gap 0.74 eV, as in HSE06. The band gap in HSE06 is 0.68 eV, and without phonons nothing is absorbed between the two.", "The transition across r²SCAN+rVV10's least direct gap, at the zone-boundary point k = (1, 0, −0.5), is weak: its Kane energy 2|p|²/m is 0.56 eV, as a mean over polarisations. The first transition at that point whose mean Kane energy is 1 eV or more lies 0.77 eV higher.", "Direct absorption that is under 1 per μm, but can still matter in a thick piece, begins at the least direct gap of 0.74 eV.", "Some polarisation reaches 1 per μm at 0.77 eV, and at 1.66 eV all of them do, a spread of 0.88 eV. The first polarisation lies perpendicular to the ab plane and the last along b, 90° apart.", "Up to 8 eV, the mean ε₂, smoothed by 0.1 eV, has a peak of 20 at 4.7 eV.", "Light of 589 nm lies above the direct gap, so the index there is the real part of a complex one, which we haven't tested and which can change fast with the wavelength. The mean index doesn't rise from 656 nm to 486, where it is 4.02 and 3.97, so it has no Abbe number.", "Sunlight (AM1.5G) offers 61.0 mA/cm² above the band gap of 0.68 eV, of which a film 500 nm thick on a mirror, with no reflection at its front, absorbs 46.8 by direct transitions. With only the radiative loss of a perfect absorber with that gap, a film's efficiency would be 17.2%.", "The onsets share the error of HSE06's gap. In our tests on 27 semiconductors to which it gave under 1 eV, HSE06 missed the measured gap by 0.2 eV on average.", "The remaining notes are on the crystal's structure and ground state.", "In r²SCAN+rVV10, a gap as narrow as this crystal's is often half the real one, or less."]}, "run_times": {"this_property": ["HSE06 single point with band energies (6 atoms, 108 k-points, bands at 3 k-points): 15 s on 16 vCPUs (AMD EPYC).", "r²SCAN+rVV10 single point with independent-particle optics (6 atoms, 240 k-points, 62 bands, k·p interpolation between the k-points): 43 s on 4 vCPUs (AMD EPYC).", "r²SCAN+rVV10 single point with independent-particle optics (6 atoms, 240 k-points, 1 k-point for the optics, 9 empty bands): 30 s on 4 vCPUs (AMD EPYC).", "Together these used 8.9 vCPU-minutes."]}}